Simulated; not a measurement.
{"formula": "CaTiSn(PO4)3", "space_group": "R3c", "property": "Bader charges", "method": {"name": "r²SCAN+U (U = 1.4 eV on Ti), with Bader's analysis of the density", "program": "our DFT code", "known_error": "In our tests on over 100 crystals, our DFT code's and VASP's mean charges of an element differed by 0.01 e in the median, and by about 0.3 e at most, in perchlorates, where our DFT code's match a calculation with all the electrons."}, "notes": ["A Bader charge is not an oxidation state: in a salt it's usually smaller, and in an alloy it also counts how the atoms share the space.", "Our own script averages the atoms' charges, and gives any maximum of the density on a bond between two like atoms of a non-metal or metalloid to those atoms.", "The values leave out spin–orbit coupling.", "The remaining notes are on the crystal's structure and ground state.", "r²SCAN+U can choose the wrong magnetic order, or give one to a crystal that really has none.", "A U can give moments to a compound with one d electron that really has none, as it does the metal SrVO₃, and VO₂, whose ions really pair."], "caution": "The crystal's structure or ground state is in some doubt; see the notes after the results.", "structure": {"cell": {"a": 8.71, "c": 21.933}, "sites": [["Ca", "6a", 0, 0, 0.0002], ["Ti", "6a", 0, 0, 0.1425], ["Sn", "6a", 0, 0, 0.3494], ["P", "18b", -0.003, 0.2917, 0.2455], ["O", "18b", 0.0022, 0.1981, 0.1883], ["O", "18b", 0.0201, 0.1835, 0.9136], ["O", "18b", 0.1442, 0.4569, 0.9713], ["O", "18b", 0.1624, 0.4764, 0.2467]], "relaxed_in": "r²SCAN+U (U = 1.4 eV on Ti)", "starting_structure": "a calculated one from the Materials Project"}, "values": {"mean_charges_e": {"Ca": 1.69, "Ti": 2.18, "Sn": 2.76, "P": 3.91, "O": -1.53}, "mean_basin_volumes_Å3": {"Ca": 13.4, "Ti": 8.1, "Sn": 9.6, "P": 2.8, "O": 16.4}}, "ground_state": {"method": "r²SCAN+U", "program": "our DFT code", "energy_above_hull_meV_per_atom": 17, "magnetic_order": "ferromagnetic", "kind_of_order_is_decided_in_this_method": false}, "notes_on_the_results": {"notes": ["The remaining notes are on the crystal's structure and ground state.", "The magnetic order is undecided, since the lowest states are too close to rank with confidence.", "The gap depends on the order: in r²SCAN+U and on the same k-points, another state, with opposed spins and no net moment, has a gap that is 0.06 eV wider."]}, "run_times": {"this_property": ["Our DFT code, r²SCAN+U single point with Bader charges (36 atoms, 108 k-points, spin-polarised): 71 s on 16 vCPUs (AMD EPYC)."]}}